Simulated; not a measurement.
{"formula": "Pt0.943Po0.057S2", "space_group": "P-3m1", "property": "random alloy", "of": {"alloy": "Pt1-xPoxS2", "x": 0.057}, "method": {"name": "r²SCAN+rVV10 on a special quasirandom cell of 105 atoms, at 0 K and without the entropy of mixing; the gap is HSE06's without spin–orbit coupling, self-consistent on one k-point, plus what a dense mesh adds in the end members, and with degenerate band edges averaged", "program": "The DFT code, and icet 4.0 for the arrangement", "known_error": "In our tests on nine compounds of Pd, Pt or Ir without moments, none an oxide, fluoride or chloride, HSE06 missed the measured gap by 0.3 eV on average, either way."}, "notes": ["In our tests two codes' mixing energies differed by up to 1.3 meV per atom, which here would be 0.07 eV in the interaction parameter.", "The cell holds only 2 Po atoms, so it is a rough stand-in for a random alloy.", "The distances are means over each shared site's 6 nearest atoms.", "Nearly all the compounds of Po from which the hull is built are copies of like elements' compounds, so a missing competing phase is likelier than usual.", "Polonium has no stable isotope, so this crystal is radioactive.", "Coordinates of k are in the reciprocal axes of the conventional cell."], "caution": "Some of these results are doubtful; see the notes after them.", "values": {"band_gap_eV": 1.27, "band_gap_with_spin_orbit_eV": null, "gap_type": null, "bowing_at_this_x_eV": null, "end_members_gaps_in_this_structure_eV": {"PtS2": 1.23, "PoS2": 1.08}, "mixing_energy_meV_per_atom": 18.5, "interaction_parameter_eV_per_shared_site": 1.032, "formation_energy_eV_per_atom": -0.404, "density_g_per_cm3": 7.46, "volume_Å3_per_atom": 19.29, "volume_above_vegards_law_percent": 1.2, "mean_nearest_neighbour_distances_Å": {"Pt–S": 2.39, "Po–S": 2.67}}, "structure": {"cell": {"a": 3.562, "c": 5.265}, "sites": [[{"Pt": 0.943, "Po": 0.057}, "1a", 0, 0, 0], ["S", "2d", "1/3", "2/3", 0.238]], "relaxed_in": "r²SCAN+rVV10", "starting_structure": "one between the relaxed PtS2 and PoS2, both begun in the structure of PtS2, which is a measured one from the Crystallography Open Database"}, "ground_state": {"method": "r²SCAN+rVV10", "program": "dft", "energy_above_hull_meV_per_atom": 19}, "notes_on_the_results": {"notes": ["Those differ slightly, which adds to the error of any difference between the runs, and can by itself fail a check.", "The valence top has only 6% of its weight at Γ, unlike an end member's, so the gap counts as neither direct nor indirect. It may be narrower in a larger cell.", "The gap with spin–orbit coupling has no value, since the coupling may have inverted r²SCAN+rVV10's bands, whose gap is 0.71 eV without it. Taken as it stands, the coupling's change of 0.02 eV would give 1.29 eV.", "The bowing has no value, since a band edge is unlike the end members'. Taken as they stand, the gaps would give 2.32 eV.", "That figure is of the gap from Γ to near k = (0, 0.28, 0.29), which is 1.23 eV in PtS2 and 4.17 in PoS2.", "The structure is the supercell's average, in PtS2's symmetry, and the atoms lie up to 0.28 Å from its sites. A learned potential took the relaxation's first steps, and DFT finished it.", "The formation energy is relative to simple cubic Po, fcc Pt and orthorhombic S₈."]}, "run_times": {"this_property": ["r²SCAN+rVV10 single point, 3 runs (3 atoms): from 4 s (240 k-points) to 6 s (240 k-points, spin-polarised) on 4 vCPUs (AMD EPYC), summing to 15 s.", "r²SCAN+rVV10 relaxation, 3 runs (3 atoms): from 4 s (240 k-points, 7 steps) to 11 s (864 k-points, 6 steps) on 4 vCPUs (AMD EPYC), summing to 21 s.", "r²SCAN+rVV10 single point with band energies, 3 runs (3 atoms, 450 k-points): from 3 s (bands at 31 k-points) to 6 s (bands at 232 k-points) on 4 vCPUs (AMD EPYC), summing to 14 s.", "r²SCAN+rVV10+SOC single point with band energies (3 atoms, 240 k-points, bands at 12 k-points): 5 s on 4 vCPUs (AMD EPYC).", "The learned potential PET-MAD, first guess at the structure, which DFT may not use (3 atoms): 14 s on 4 vCPUs (AMD EPYC).", "r²SCAN+rVV10 single point, 3 runs (3 atoms): from 8 s (280 k-points) to 12 s (144 k-points, spin-polarised) on 4 vCPUs (AMD EPYC), summing to 29 s.", "r²SCAN+rVV10 relaxation, 4 runs (3 atoms): from 10 s (576 k-points, 2 steps) to 66 s (288 k-points, 17 steps) on 4 vCPUs (AMD EPYC), summing to 2.3 min.", "r²SCAN+rVV10 relaxation (105 atoms, 2×2×2 k-mesh, 7 steps): 22 min on 16 vCPUs (AMD EPYC).", "r²SCAN+rVV10 single point with band energies, 3 runs (3 atoms): from 6 s (384 k-points, bands at 24 k-points) to 8 s (384 k-points, bands at 191 k-points) on 4 vCPUs (AMD EPYC), summing to 20 s.", "r²SCAN+rVV10 single point with band energies (105 atoms, 1 k-point, bands at 13 k-points): 8.6 min on 16 vCPUs (AMD EPYC).", "The learned potential PET-MAD, relaxations of the shaken end members, with the choice of their supercell (105 atoms): 78 s on 4 vCPUs (AMD EPYC).", "HSE06 single point with band energies, 4 runs (3 atoms, bands at 8 k-points): from 10 s to 19 s (both of those: 35 k-points) on 16 vCPUs (AMD EPYC), summing to 61 s.", "icet and the learned potential PET-MAD, search for a special quasirandom structure, and its relaxation to start DFT from (105 atoms): 90 s on 4 vCPUs (AMD EPYC).", "r²SCAN+rVV10 single point (3 atoms, 280 k-points): 8 s on 4 vCPUs (AMD EPYC).", "r²SCAN+rVV10 single point with band energies (3 atoms, 35 k-points, bands at 8 k-points): 5 s on 4 vCPUs (AMD EPYC).", "r²SCAN+rVV10+SOC single point with band energies (3 atoms, 35 k-points, bands at 8 k-points): 8 s on 4 vCPUs (AMD EPYC).", "r²SCAN+rVV10+SOC single point with band energies (3 atoms, 35 k-points, bands at 8 k-points): 18 s on 4 vCPUs (AMD EPYC).", "r²SCAN+rVV10+SOC single point with band energies (105 atoms, 1 k-point, bands at 2 k-points): 59 min on 16 vCPUs (AMD EPYC).", "HSE06 single point with unfolded bands (105 atoms, 1 k-point, bands at 4 k-points): 38 min on 32 vCPUs (AMD EPYC).", "Together these used 45 vCPU-hours.", "Of these, the runs added for a random alloy's supercell (methods run: r²SCAN+rVV10, a learned potential, HSE06, r²SCAN+rVV10+SOC) used 45 vCPU-hours.", "A calculation may also rest on runs that weren't added for it.", "Its runs, timed or not, include those on its pure end members."]}}